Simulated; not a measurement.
{"fragment": "Mo(NH3)Cl3", "formula": "MoH3NCl3", "face": "β-Mo₂N(001)", "about": "Part of a network of reactions for the thermal atomic layer deposition of Mo2N on itself. The slab was cut from the crystal at rev-vdW-DF2's lattice (a = 4.244, c = 7.987 Å), and is 10.3 Å thick, with its lowest 67% of atoms held and Mo and N outermost. In rev-vdW-DF2 it had the lowest surface energy of 12 endings with the film's own formula, of 8 low-index faces that aren't polar, each in its smallest cell. In rev-vdW-DF2's tests of this slab with Cl, CO and an adatom, a finer k-mesh than the energies' moved an energy of adsorption by up to 0.03 eV (1.3%), a wider cell (where the site was the same) by 0.01 eV (0.4%), and more held layers by 0.01 eV (0.6%), where the percentages are of those energies' mean size. In rev-vdW-DF2 3.5% of the bulk crystal's phonon modes are imaginary, down to 125i cm⁻¹, so it may distort, though this slab didn't. By that functional's static energies this ending would take up more N wherever the film is stable, so a lone fragment here binds to a face that would probably be partly covered. Vibrations are taken on a rigid slab, so by the reduced mass the stretch of a bond to one of its N, other than H's, can be a quarter or more too low. The film is taken to be this form of the crystal, though it may grow in another, or be amorphous.", "method": "Plane-wave PAW DFT. rev-vdW-DF2 made the structures and vibrations, from starts that learned potentials proposed, and r²SCAN+rVV10, optB88-vdW and RPBE are single points on those structures. optB88-vdW is close kin to rev-vdW-DF2, so their agreement shows little, and RPBE has no dispersion, so it binds large fragments too weakly. A star marks what is adsorbed. Each fragment is alone in its cell on a clean face, where a film that grows is crowded and rough. Energies are electronic, with no zero-point energy unless they say so. The slab is Mo72N36, with its lowest 72 atoms held, in a cell of 1.08 nm² by 27.5 Å, with a dipole correction. Its k-mesh is 2×2 shifted for structures and 3×3 shifted for energies, which are extrapolated from a Gaussian smearing of 0.2 eV. Each energy had a search for lower electronic states. rev-vdW-DF2's also tested for a magnet, and the other methods have spin only where it found one. Free molecules and solids were relaxed in rev-vdW-DF2 too, in cells and meshes of their own, and each method has one cutoff for them and the slab. Atoms count as bonded within 1.22 times the sum of their covalent radii plus 0.1 Å, and hollows of different stacking aren't told apart. Wavenumbers are with the slab held still, so by the reduced mass the stretch of a bond to one of its atoms is too low, by up to about half where that atom is much the lighter.", "search": "The learned potential PET-MAD relaxed 112 starts, which were made by docking it at random sites. It then tried 96 changes to the lowest. Another learned potential relaxed 144 more starts. DFT relaxed 5 of the proposed structures.", "known_errors": ["Against 9 binding energies of H, O and small molecules on Ru, Rh and Ir, derived from measurements, the mean absolute error was 0.33 eV (29% of the mean size) in rev-vdW-DF2, 0.49 (43%) in r²SCAN+rVV10, 0.33 (29%) in optB88-vdW and 0.29 (25%) in RPBE. In rev-vdW-DF2, all of them were too strong. RPBE's error is mostly that of NH₃ and two alkanes, which it binds too weakly or not at all. In rev-vdW-DF2, 7 differences between them of over 0.2 eV (0.61 on average) were 25% off, and 100% had the right sign. So rev-vdW-DF2 missed our pass mark (0.2 eV and 25%, with differences under 50% off and 85% right in sign). Trends between faces are barely tested. No measured case had a halogen, a precursor or a large ligand, or was on Mo or a compound.", "In all 26 whole reactions that were checked against tabulated enthalpies (of metal halides, carbonyls and RuO₄), all four methods put the way from the gaseous precursor to the film too far uphill, by a mean 1.6 to 1.9 eV a molecule (47% to 57% of the mean size). Their spread doesn't show this error, and how it's shared among the steps is unknown.", "A random 75 early fragments were searched again, about three times as hard and from another seed. In rev-vdW-DF2 that found a state over 0.1 eV lower (3% of a mean formation energy) in 6 of them, by at most 0.8 eV. The larger ones among them had had about 50 to 65 starts on PET-MAD, where later ones have 112."], "first_starts_that_became_something_else_on_PET-MAD": {"Mo(NH3)Cl2* + Cl*": 55, "MoCl3* + NH3*": 1}, "formation_energy_eV": {"reaction": "Mo(solid) + 3 HCl(g) + NH3(g) → Mo(NH3)Cl3* + 1.5 H2(g)", "rev-vdW-DF2": -5.62, "r²SCAN+rVV10": -6.19, "optB88-vdW": -5.91, "RPBE": -3.78, "range": "2.41 eV, 45% of their mean size (0.57 eV without RPBE)", "signs": "agree"}, "in_rev-vdW-DF2": {"bonded": "Mo to 4 Mo; Cl to 1 Mo (×3)", "bonds_to_the_slab_Å": {"Mo1–Mo(s)": [2.3, 2.86, 2.86, 3.15], "Cl2–Mo(s)": [2.47], "Cl3–Mo(s)": [2.44], "Cl4–Mo(s)": [2.47]}, "own_bonds_Å": {"Mo1–Cl2": 2.45, "Mo1–Cl3": 2.85, "Mo1–Cl4": 2.45, "Mo1–N5": 2.25, "N5–H6": 1.02, "N5–H7": 1.02, "N5–H8": 1.03}, "bader_charge_e": -0.82, "bader_charges_e": {"Mo1": 0.86, "Cl2": -0.59, "Cl3": -0.61, "Cl4": -0.59, "N5": -1.04, "H6": 0.39, "H7": 0.39, "H8": 0.38}, "work_function_eV": {"clean": 4.15, "with_it": 3.6}, "d_band_centre_of_the_bonded_atoms_when_clean_eV": -0.3, "largest_move_of_a_slab_atom_Å": 0.31, "wavenumbers_cm-1": "67 79 84 99 104 119 130 154 181 195 213 229 241 262 300 378 591 618 1172 1589 1591 3338 3441 3460", "poses_and_their_eV_above_it_on_the_structures_mesh": [["Mo to 4 Mo; Cl to 1 Mo (×3)", 0.0], ["Mo to 4 Mo; Cl to 1 Mo (×3)", 0.63]], "structure_Å": "Mo1 0.00 0.00 1.64; Cl2 -1.52 1.83 2.21; Cl3 1.99 1.96 2.21; Cl4 1.83 -1.52 2.21; N5 -0.83 -0.83 3.56; H6 -1.85 -0.69 3.59; H7 -0.64 -1.83 3.63; H8 -0.43 -0.37 4.39; Mo(s) 1.81 1.79 -0.22; Mo(s) -1.09 -1.09 -0.07; Mo(s) -1.15 1.82 -0.23; Mo(s) 1.82 -1.16 -0.23"}, "doubts": ["Some of these results are doubtful; see the notes after them."], "notes_on_the_results": {"doubts": ["In DFT 3 of its 5 starts didn't stay whole, and the lowest of those became Mo(NH3)Cl2* + Cl*, so this minimum may be a high and short-lived one, whose energy is no guide to how strongly the face binds it."]}, "run_times": ["a search for a fragment's poses with the learned potential PET-MAD (116 atoms): 1,094 s on 16 vCPUs (AMD EPYC).", "relaxations with a learned potential, and not DFT (116 atoms): 23 s on one shared H100.", "rev-vdW-DF2 relaxation of a slab, 6 runs (108 to 116 atoms): 56 to 572 s each on 16 vCPUs (AMD EPYC, Intel Xeon).", "rev-vdW-DF2 single point on a slab, with a search for lower electronic states, 3 runs (108 to 116 atoms): 31 to 1,487 s each on 16 vCPUs (AMD EPYC, Intel Xeon).", "r²SCAN+rVV10 single point on a slab, with a search for lower electronic states, 2 runs (108 to 116 atoms): 227 to 245 s each on 16 vCPUs (AMD EPYC).", "optB88-vdW single point on a slab, with a search for lower electronic states, 2 runs (108 to 116 atoms): 95 to 96 s each on 16 vCPUs (AMD EPYC, Intel Xeon).", "RPBE single point on a slab, with a search for lower electronic states, 2 runs (108 to 116 atoms): 72 to 122 s each on 16 vCPUs (AMD EPYC, Intel Xeon).", "rev-vdW-DF2 force constants of an adsorbate by finite differences in the DFT code, 2 runs (116 atoms): 615 to 706 s each on 16 vCPUs (Intel Xeon)."]}